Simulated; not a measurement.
{"formula": "Rb2TlCaBr5", "space_group": "P4/mmm", "property": "relaxed structure and formation energy", "method": {"name": "r²SCAN+rVV10", "program": "our DFT code"}, "notes": ["A learned potential took the relaxation's first steps, and DFT finished it. No distortion of lower symmetry was looked for, except any that an order of spins or orbitals brings, so the crystal may be unstable against one.", "The values with spin–orbit coupling rest on a further run, with no atom moved. All the others leave it out. In our tests on six compounds, our DFT code and VASP differed by 0.01 eV per atom on average in the coupling's effect on the formation energy.", "The hull is built from a list of measured and predicted phases of these elements, in the same method. Most of those were relaxed by a learned potential and then loosely by DFT, which in a few left the potential's cell as it was.", "Without spin–orbit coupling, which lowers free atoms of Tl, Pb, Bi and Po, the cohesive energy is too high.", "A label such as Br1 counts that element's sites, in the structure's order.", "The formation energy is relative to bcc Rb, hcp Tl, fcc Ca and solid Br₂.", "Our list of phases has no other structure of this formula, so none was compared.", "Without spin–orbit coupling, the gap in r²SCAN+rVV10 of a halide of Tl or Pb is typically about 10% too narrow.", "With spin–orbit coupling a gap in r²SCAN+rVV10 is usually too narrow, so it needn't be nearer the real one than the gap without."], "structure": {"cell": {"a": 5.436, "c": 12.03}, "sites": [["Rb", "2g", 0, 0, 0.285], ["Tl", "1c", 0.5, 0.5, 0], ["Ca", "1d", 0.5, 0.5, 0.5], ["Br", "1a", 0, 0, 0], ["Br", "2e", 0, 0.5, 0.5], ["Br", "2h", 0.5, 0.5, 0.2615]], "relaxed_in": "r²SCAN+rVV10", "before_relaxation": {"source": "a calculated one from the Alexandria database", "space_group": "P4/mmm", "cell": {"a": 5.565, "c": 12.204}, "sites": [["Rb", "2g", 0, 0, 0.2825], ["Tl", "1c", 0.5, 0.5, 0], ["Ca", "1d", 0.5, 0.5, 0.5], ["Br", "1a", 0, 0, 0], ["Br", "2e", 0, 0.5, 0.5], ["Br", "2h", 0.5, 0.5, 0.2614]]}}, "values": {"formation_energy_eV_per_atom": -1.8, "energy_above_hull_meV_per_atom": 89, "cohesive_energy_eV_per_atom": 3.32, "band_gap_eV": 3.63, "gap_is_direct": true, "least_direct_gap_eV": 3.63, "density_g_per_cm3": 3.81, "volume_Å3_per_atom": 39.5, "magnetic_order": "none", "formation_energy_with_spin_orbit_eV_per_atom": -1.778, "band_gap_with_spin_orbit_eV": 3.29, "least_direct_gap_with_spin_orbit_eV": 3.29, "dimensions_of_bonding": 3, "is_polar": false, "nearest_neighbours_Å": {"Ca–Br": 2.72, "Tl–Br": 3.15, "Rb–Br": 3.43}, "neighbours": {"Rb": "9 Br (1 at 3.43, 4 at 3.75 and 4 at 3.85 Å)", "Tl": "2 Br at 3.15 Å (180° apart) [4 more Br at 3.84 Å]", "Ca": "6 Br (4 at 2.72 and 2 at 2.87 Å) [CaBr₆ octahedron]", "Br1": "2 Rb at 3.43 Å (180° apart)", "Br2": "2 Ca at 2.72 Å (180° apart) and 4 Rb at 3.75 Å", "Br3": "1 Ca at 2.87 Å, 1 Tl at 3.15 Å and 4 Rb at 3.85 Å"}, "lowest_mixture_of_other_formulas": [{"formula": "Rb4CaBr6", "space_group": "R-3c", "share_of_atoms": 0.407, "formation_energy_eV_per_atom": -2.101, "structure_is_from": "Alexandria"}, {"formula": "RbCaBr3", "space_group": "Cmcm", "share_of_atoms": 0.37, "formation_energy_eV_per_atom": -2.219, "structure_is_by_analogy": true}, {"formula": "TlBr", "space_group": "Pm-3m", "share_of_atoms": 0.222, "formation_energy_eV_per_atom": -0.954, "structure_is_from": "the Materials Project"}], "energy_above_that_mixture_meV_per_atom": 89}, "notes_on_the_results": {"notes": ["Through its 6 Br, Ca shares corners with 4 Ca (Ca–Br–Ca 180°). That count leaves out Rb and Tl.", "No moments survive from a start with parallel spins.", "The band gap is direct, at R."], "on_the_method": {"known_error": "On compounds with a large volume per atom in our tests, it missed measured formation enthalpies by 0.06 eV per atom and volumes by 1.7% on average. Its competing phases and elements may have used any of our builds. Put on one zero, their energies agreed within 0.13 meV per atom in nine of ten, but about one magnetic run in fifty ended in another state."}}, "run_times": {"relaxation_and_ground_state": ["The learned potential PET-MAD, first guess at the structure, which DFT may not use (9 atoms): 19 s on 4 vCPUs (AMD EPYC).", "Our DFT code, r²SCAN+rVV10 single point, 2 runs (9 atoms): 5 s (16 k-points) and 20 s (32 k-points, spin-polarised) on 4 vCPUs (Intel Xeon).", "Our DFT code, r²SCAN+rVV10 relaxation (9 atoms, 32 k-points, 6 steps): 18 s on 4 vCPUs (Intel Xeon).", "Our DFT code, r²SCAN+rVV10 relaxation (9 atoms, 100 k-points, 2 steps): 7 s on 16 vCPUs (Intel Xeon).", "Our DFT code, r²SCAN+rVV10 single point with band energies, 2 runs (9 atoms, 32 k-points): 7 s (bands at 4 k-points) and 14 s (bands at 27 k-points) on 4 vCPUs (Intel Xeon).", "Our DFT code, r²SCAN+rVV10+SOC single point with band energies, 2 runs (9 atoms, 16 k-points): 9 s (bands at 8 k-points) and 11 s (with a search for the band edges over many further k-points) on 16 vCPUs (Intel Xeon).", "Together these used 13 vCPU-minutes."]}}